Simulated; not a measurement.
{"formula": "AlP", "space_group": "F-43m", "property": "the optical frequencies, with the atoms that move in each", "method": {"name": "lattice dynamics at Γ, starting from the crystal as relaxed in RPBE", "program": "our DFT code", "run_in": "RPBE", "as_run": ["Our DFT code calculated the vibrations at Γ by perturbation theory in RPBE, for the relaxed crystal."], "in_general": "The harmonic frequencies at the zone centre of the primitive cell are calculated in the ground state's own method and magnetic order, for a metal or an insulator. They leave out the longitudinal shift, anharmonicity and the rest of the zone, so they can't show that a crystal is stable. Against 15 or more crystals' measurements, r²SCAN's and HSE06's highest frequency was typically 2 or 3% off, more if soft. Our DFT code gives the force constants, or VASP the forces on displaced atoms, from which our own scripts take them. The scripts impose the crystal's symmetry and the acoustic sum rule, and find the modes."}, "notes": ["Our DFT code calculated the vibrations at Γ by perturbation theory in RPBE, for the relaxed crystal."], "structure": {"cell": {"a": 5.544}, "sites": [["Al", "4a", 0, 0, 0], ["P", "4c", 0.25, 0.25, 0.25]], "relaxed_in": "RPBE", "starting_structure": "a measured one from the Crystallography Open Database"}, "values": {"lowest_optical_vibration_at_Γ_in_cm⁻¹": 420, "highest_vibration_at_Γ_without_the_longitudinal_shift_in_cm⁻¹": 420}, "notes_on_the_results": {"notes": ["Optical vibrations at Γ in cm⁻¹: 420 (×3). Its kinetic energy is 53% Al and 47% P. In a polar crystal these are the transverse frequencies.", "Each element's frequency in cm⁻¹, if one of its atoms moved in every primitive cell, all in step, with the other atoms held, as a root mean square over sites and directions: Al 307 and P 287. That leaves out the forces between an atom and its own copies, the nearest 3.9 Å away, so an atom that moved alone could be far faster. The root mean square of all the frequencies at Γ, with the three acoustic ones as zero, is 297 cm⁻¹."]}, "run_times": {"this_calculation": ["Our DFT code, RPBE DFPT Γ-point phonons with their ground state (2 atoms, 6×6×6 k-mesh): 2 s on 4 vCPUs (Intel Xeon)."]}}